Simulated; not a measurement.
{"formula": "TlCaMoCl6", "space_group": "P-31c", "property": "altermagnetism and spin splitting", "method": {"name": "r²SCAN+U+rVV10 (U = 2.7 eV on Mo)", "program": "dft", "known_error": "Its classing of a given order agreed with a second analysis for all 137 antiferromagnets in our tests, so it is as sure as the calculated order and structure."}, "notes": ["These values belong to the calculated collinear order, which may well not be the real one, and another order would have others.", "The values leave out spin–orbit coupling.", "The remaining notes are on the crystal's structure and ground state.", "r²SCAN+U+rVV10 can choose the wrong magnetic order, or give one to a crystal that really has none."], "caution": "The crystal's structure or ground state is in some doubt; see the notes after the results.", "structure": {"cell": {"a": 6.798, "c": 13.36}, "sites": [["Tl", "2b", 0, 0, 0], ["Ca", "2c", "1/3", "2/3", 0.25], ["Mo", "2d", "2/3", "1/3", 0.25], ["Cl", "12i", 0.0276, 0.3818, 0.6415]], "relaxed_in": "r²SCAN+U+rVV10 (U = 2.7 eV on Mo)", "starting_structure": "a calculated one from the Alexandria database"}, "values": {"is_altermagnet": false, "largest_spin_moment_within_a_sphere_μB": 2.16}, "ground_state": {"method": "r²SCAN+U+rVV10", "program": "dft", "energy_above_hull_meV_per_atom": 28, "magnetic_order": "antiferromagnetic"}, "notes_on_the_results": {"notes": ["In the calculated order, spins are parallel out to 6.80 Å, and opposed in all of the Mo–Mo pairs at 7.75 Å and in all at 10.31 Å. The real crystal's pattern can be another.", "It isn't an altermagnet, since an inversion takes one spin's atoms to the other's, which makes the two spins' bands the same at every k-point. None of the orders that were searched is one.", "The remaining notes are on the crystal's structure and ground state.", "The gap in r²SCAN+U+rVV10 may be too narrow, but a U on Mo or W can also open a gap in a crystal that is really a metal."]}}